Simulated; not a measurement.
{"series": "Core levels after adsorption of the hydrides of C, N, O and F on dried amorphous SiO₂, with strained, exposed Si and 1.4 free OH per nm²", "what_changes": "the element", "about": "These values are gathered from the members' own records, and the series may have further members that aren't given here. A pair of members is compared in the methods that have both. The methods disagree on it if two put it in opposite orders, each by more than any stated margin, and it's otherwise too close to tell if one is within that margin. Signs are counted likewise. A percentage is null where the mean size is within the margin. Agreement between methods doesn't show that they're right.", "quantities": [{"quantity": "shift of the named atom's line from the free molecule's, in eV", "methods_and_checks": ["Plane-wave PAW DFT in VASP 6.6.1, as the difference of total energies with and without a core hole, corrected on a surface for the hole's periodic images. Each functional takes the same structure, which r²SCAN+rVV10 in our DFT code relaxed, mostly from a learned potential's proposal. Each element's binding energies are tied to one measured line, so the functionals' agreement on their size shows little, and it's their changes between members that test them. The runs have a frozen core, and on our test molecules r²SCAN's 2p shifts of Al, Si, P and S were on average 6 to 7% larger than all-electron PySCF's, by up to 0.6 eV, and some metals' were off by as large a share or more. A small shift whose initial- and final-state parts nearly cancel can be off by a larger one. A member with unlike atoms of an element gives the sort that its note names. Unless the quantity names an element, that atom can be of another element from one member to the next, as the one that binds comes first. Outside metals each face has its own zero, its vacuum level, so a change of binding energy between faces includes that of their potentials, and spectra wouldn't show it as it stands. Members can differ in their site and coverage, and their own records have the known errors."], "members": [{"member": "NH3", "note": "1s of N in NH3, bonded to 3 H, and to Si of the surface; counted from free NH3's N bonded to 3 H; its sort is unchecked against measurements", "r²SCAN": 2.89, "HSE06": 2.94, "PBEsol": 2.78}, {"member": "H2O", "note": "1s of O in H2O, bonded to 2 H, and to Si of the surface; counted from free H2O's O bonded to 2 H; its sort is unchecked against measurements", "r²SCAN": 1.77, "HSE06": 1.78, "PBEsol": 1.63}], "agreement": {"margin": 0.1, "all methods": {"on_each_member's_sign": {"agree": 2, "disagree": 0}, "on_each_pair's_order": {"agree": 1, "disagree": 0}}, "HSE06 against r²SCAN": {"on_each_member's_sign": {"agree": 2, "disagree": 0}, "on_each_pair's_order": {"agree": 1, "disagree": 0}, "mean_difference": 0.03, "mean_absolute_difference_as_percent_of_the_mean_size": 1.3, "mean_absolute_difference_in_changes_between_members_as_percent_of_their_mean_size": 3.6}, "PBEsol against r²SCAN": {"on_each_member's_sign": {"agree": 2, "disagree": 0}, "on_each_pair's_order": {"agree": 1, "disagree": 0}, "mean_difference": -0.125, "mean_absolute_difference_as_percent_of_the_mean_size": 5.4, "mean_absolute_difference_in_changes_between_members_as_percent_of_their_mean_size": 2.7}}}, {"quantity": "shift from the substrate's own line, of a surface atom that the species has changed, in eV", "methods_and_checks": ["Plane-wave PAW DFT in VASP 6.6.1, as the difference of total energies with and without a core hole, corrected on a surface for the hole's periodic images. Each functional takes the same structure, which r²SCAN+rVV10 in our DFT code relaxed, mostly from a learned potential's proposal. Each element's binding energies are tied to one measured line, so the functionals' agreement on their size shows little, and it's their changes between members that test them. The runs have a frozen core, and on our test molecules r²SCAN's 2p shifts of Al, Si, P and S were on average 6 to 7% larger than all-electron PySCF's, by up to 0.6 eV, and some metals' were off by as large a share or more. A small shift whose initial- and final-state parts nearly cancel can be off by a larger one. A member with unlike atoms of an element gives the sort that its note names. Unless the quantity names an element, that atom can be of another element from one member to the next, as the one that binds comes first. Outside metals each face has its own zero, its vacuum level, so a change of binding energy between faces includes that of their potentials, and spectra wouldn't show it as it stands. Members can differ in their site and coverage, and their own records have the known errors."], "members": [{"member": "NH3", "note": "2p3/2 of surface Si bonded to 4 O, and to N of the species; its sort is unchecked against measurements", "r²SCAN": 0.62, "HSE06": 0.66, "PBEsol": 0.6}, {"member": "H2O", "note": "2p3/2 of surface Si bonded to 4 O, and to O of the species; its sort is unchecked against measurements", "r²SCAN": 0.66, "HSE06": 0.69, "PBEsol": 0.65}], "agreement": {"margin": 0.1, "all methods": {"on_each_member's_sign": {"agree": 2, "disagree": 0}, "on_each_pair's_order": {"agree": 0, "disagree": 0, "too_close_to_tell": 1}}, "HSE06 against r²SCAN": {"on_each_member's_sign": {"agree": 2, "disagree": 0}, "on_each_pair's_order": {"agree": 0, "disagree": 0, "too_close_to_tell": 1}, "mean_difference": 0.035, "mean_absolute_difference_as_percent_of_the_mean_size": 5.5, "mean_absolute_difference_in_changes_between_members_as_percent_of_their_mean_size": null}, "PBEsol against r²SCAN": {"on_each_member's_sign": {"agree": 2, "disagree": 0}, "on_each_pair's_order": {"agree": 0, "disagree": 0, "too_close_to_tell": 1}, "mean_difference": -0.015, "mean_absolute_difference_as_percent_of_the_mean_size": 2.3, "mean_absolute_difference_in_changes_between_members_as_percent_of_their_mean_size": null}}}]}